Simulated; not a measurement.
{"formula": "Ca3Ti2O7", "space_group": "Cmcm", "property": "spin–orbit splittings at the band edges", "method": {"name": "r²SCAN with spin–orbit coupling", "program": "dft", "known_error": "In our tests on 11 semiconductors with no atom heavier than tellurium, r²SCAN's split-off energies were typically 5% under the measured ones (in Carrier and Wei, arXiv:cond-mat/0403409), while its gaps are usually too narrow, and its spin splittings have had only one test against measurement (Sakano et al., arXiv:1205.3005)."}, "notes": ["The bands, and so the gap, were made self-consistent with spin–orbit coupling, with no atom moved.", "The crystal has an inversion, which with time reversal keeps every level twofold, so no band's spins are split.", "Coordinates of k are in the reciprocal axes of the conventional cell.", "The remaining notes are on the crystal's structure and ground state.", "The gap in r²SCAN is typically 20 to 30% too narrow, by our tests."], "values": {"r²SCAN_gap_without_the_coupling_eV": 2.69, "r²SCAN_gap_with_the_coupling_eV": 2.69, "valence_top_at": "near k = (0.08, 0.53, 0.32)", "conduction_bottom_at": "zone-boundary point k = (1, 0, 0)", "valence_spin_splitting_meV": 0, "valence_spin_splitting_coefficient_α_eV_Å": 0, "conduction_spin_splitting_meV": 0, "conduction_spin_splitting_coefficient_α_eV_Å": 0}, "measured": ["Measured on Ca3Ti2O7 (Cmc21): band gap 3.94 eV (single crystal, 300 K, optical absorption)."], "structure": {"cell": {"a": 19.218, "b": 5.489, "c": 5.41}, "sites": [["Ca", "4c", 0, 0.2415, 0.25], ["Ca", "8g", 0.1864, 0.2354, 0.25], ["Ti", "8g", 0.1002, 0.7469, 0.25], ["O", "4c", 0, 0.6717, 0.25], ["O", "8e", 0.0839, 0, 0], ["O", "8e", 0.3858, 0, 0], ["O", "8g", 0.1986, 0.8175, 0.25]], "relaxed_in": "r²SCAN", "starting_structure": "a calculated one from the Open Quantum Materials Database"}, "ground_state": {"method": "r²SCAN", "program": "dft", "energy_above_hull_meV_per_atom": 20, "magnetic_order": "none"}, "notes_on_the_results": {"notes": ["Without the coupling, neither edge is a threefold level that lies clear of the other bands, so no split-off energy is given.", "The remaining notes are on the crystal's structure and ground state.", "Another structure of this formula, one from the Materials Project in space group Cmc2_1, lies 9 meV per atom below the crystal."]}, "run_times": {"this_property": ["r²SCAN+SOC single point with band energies (24 atoms, 36 k-points, with a search for the band edges over many further k-points): 29 s on 16 vCPUs (AMD EPYC)."]}}